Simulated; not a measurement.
{"formula": "Pt5Se4", "space_group": "P2_1/c", "property": "pair of antisites", "of": {"defect": "Pt and Se on each other's sites", "charge": 0}, "method": {"name": "r²SCAN supercell, relaxed in a fixed cell", "program": "dft", "known_error": "It wasn't checked against measurement; in seven tests a larger cell changed it by up to 0.34 eV, and may change it by more where the two atoms aren't neighbours or leave their sites."}, "notes": ["Two nearby atoms of unlike elements, from among Pt and Se, were exchanged in a supercell of 72 atoms that repeats every 11.4 Å, and all atoms were relaxed in the fixed cell.", "An element's sites are numbered in the order in which the structure lists them.", "The values leave out spin–orbit coupling."], "values": {"energy_to_exchange_two_nearby_atoms_eV": 2.16}, "structure": {"cell": {"a": 6.622, "b": 4.648, "c": 11.21, "beta": 101.6}, "sites": [["Pt", "2a", 0, 0, 0], ["Pt", "4e", 0.2232, 0.1616, 0.673], ["Pt", "4e", 0.3315, 0.6684, 0.0023], ["Se", "4e", 0.0887, 0.135, 0.3622], ["Se", "4e", 0.4861, 0.5399, 0.3559]], "relaxed_in": "r²SCAN", "starting_structure": "a measured one from the Crystallography Open Database"}, "ground_state": {"method": "r²SCAN", "program": "dft", "energy_above_hull_meV_per_atom": 0, "magnetic_order": "none"}, "notes_on_the_results": {"notes": ["The cheapest pair is Pt2–Se2 (2.45 Å), whose exchange takes 2.16 eV.", "The mean distance to the atoms that were nearest to each site goes from 2.58 to 2.70 Å with Se on Pt2's site (3 Pt and 3 Se, which end at 2.35 to 3.12 Å) and from 2.51 to 2.52 Å with Pt on Se2's site (1 Se and 3 Pt, which end at 2.35 to 2.58 Å).", "A learned potential (PET-OMat) gave DFT its first guesses, and found no other low minimum by pushing the atoms around this pair, leaving aside any in which it goes back. Also relaxed: Pt1–Se1 (2.44 Å), 0.21 eV higher; Pt3–Se2 (2.49 Å), 0.21 eV higher; Pt2–Se1 (2.45 Å), 0.24 eV higher; Pt3–Se2 (2.50 Å), 0.27 eV higher; Pt3–Se1 (2.46 Å), 0.36 eV higher; Pt1–Se2 (3.47 Å), 0.36 eV higher; Pt1–Se2 (3.89 Å), 0.44 eV higher; Pt2–Se2 (2.58 Å), 0.47 eV higher; Pt2–Se1 (2.63 Å), 1.00 eV higher. That comparison is only on the relaxation's coarser k-points. The relaxation kept any symmetry that the pair has, which may be all that stops its atoms from going back."]}, "run_times": {"this_property": ["The learned potential PET-OMat, relaxations of a supercell with an antisite pair (72 atoms, 10 defect positions): 31 s on 16 vCPUs (Intel Xeon).", "r²SCAN relaxation in a fixed cell, 11 runs (72 atoms, 16 k-points): from 2.3 min (4 steps) to 5.0 min (10 steps) on 16 vCPUs (AMD EPYC), summing to 36 min.", "r²SCAN single point, 23 runs: from 16 s (18 atoms, 64 k-points) to 9.2 min (72 atoms, 5×5×5 k-mesh) on 16 vCPUs (AMD EPYC), summing to 89 min.", "Together these used 34 vCPU-hours.", "Its runs, timed or not, include those on the perfect crystal."]}}